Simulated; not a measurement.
{"formula": "SrCa2Au2", "space_group": "P4/mbm", "property": "optical response and colour of a metal", "method": {"name": "r²SCAN", "program": "dft", "known_error": "In our tests on 21 metals, its reflectance near 633 nm missed the measured one by 4 percentage points in the median, but by 19 to 28 in copper, TiN and AuAl₂, and in an earlier test by 38 in VN."}, "notes": ["The spectrum is that of independent particles, without local fields or spin–orbit coupling. The free electrons' damping isn't calculated, but taken as 0.1 eV. The transitions between bands are smeared by 0.1 eV, and their lifetimes, which would smooth peaks and dips, are left out.", "A reflectance is a flat surface's at normal incidence, and the colour is that of its mirror reflection in daylight. They and ε are means over polarisations. The film is free-standing and has that mean ε, and the sunlight is AM1.5G. The sphere is far smaller than the wavelength, and a value for a range is a mean over photon energy.", "r²SCAN puts the filled d bands of Au too high, so any transitions from them begin too low, in a true metal by some tenths of an eV.", "The lowest plasmon is taken as the first energy at which ε₁ rises through zero with an ε₂ under 2, or under 5 if that zero is sharp. The strongest peak of energy loss can lie far higher."], "values": {"unscreened_plasma_energy_of_free_electrons_eV": 3.33, "least_unscreened_plasma_energy_over_polarisations_eV": 2.94, "polarisation_of_plasmon_and_onset": "along c", "lowest_plasmon_eV": 3.79, "interband_onset_eV": null, "width_of_clear_window_above_plasmon_eV": 0.0, "reflectance_percent": {"450 nm": 55, "550 nm": 66, "633 nm": 71, "650 nm": 71}, "permittivity_at_633_nm": {"ε1": -11, "ε2": 8.8}, "interband_ε2": {"0.5 eV": 57, "0.75 eV": 39, "1 eV": 35, "1.25 eV": 28, "1.5 eV": 20, "2 eV": 7.9, "3 eV": 3.7, "5 eV": 4.0}, "plasmonic_quality_−ε1/ε2_at_633_nm": 1.2, "colour_CIELAB": {"L*": 85, "a*": 2, "b*": 11, "C*": 11}, "sunlight_absorbed_by_an_opaque_piece_percent": 34, "daylight_through_a_10_nm_film_percent": 50, "width_of_hyperbolic_range_eV": 0.0, "absorption_of_a_small_sphere_in_water_um2_per_um3": {"400 to 700 nm": 47, "700 to 1350 nm": 5.1}, "mean_interband_ε2_from_800_to_2500_nm": 34}, "structure": {"cell": {"a": 8.164, "c": 4.293}, "sites": [["Sr", "2a", 0, 0, 0], ["Ca", "4h", 0.1556, 0.6556, 0.5], ["Au", "4g", 0.369, 0.869, 0]], "relaxed_in": "r²SCAN", "starting_structure": "a calculated one from the Alexandria database"}, "ground_state": {"method": "r²SCAN", "program": "dft", "energy_above_hull_meV_per_atom": 54, "magnetic_order": "none"}, "notes_on_the_results": {"notes": ["The free electrons' plasma energy is 3.33 eV (2.9 across c and 4.0 along c). The plasmon is given for light polarised along c, where the crystal conducts best. With the transitions between bands, the lowest plasmon lies at 3.79 eV, where that polarisation's ε₁ rises through zero and ε₂, with the free electrons' part, is 1.6. By axis, the lowest plasmons are: none under 8 eV (a zero at 3.76 eV is too damped) across c and 3.79 eV along c.", "Up to 8 eV, the mean ε₂ of the transitions between bands has a local peak of 6.7 at 5.8 eV. For light polarised along c, the ε₂ of the transitions between bands is already over 1 at 0.3 eV, the lowest energy that is looked at, so no onset is given. It is over 1 at the plasmon, so no clear window, in which it would stay under 1, opens there.", "Between 0.5 and 5 eV, a small sphere of it in water absorbs with its most prominent peak at 2.84 eV, where its cross-section for each volume is 85 μm² per μm³ and ε is −3.1 + 2.9i for the polarisation that absorbs most. The sphere's plasmon needs ε₁ near −3.5 and a small ε₂.", "From 5.75 eV to 5.85 eV, ε₁ is negative for one polarisation and positive for another. But to count as hyperbolic it has to be larger in size than ε₂ in both, and no such range is 0.05 eV wide. Within that stretch it comes nearest at 5.81 eV, where ε is −0.98 + 6.8i across c and 0.77 + 6.2i along c."]}, "run_times": {"this_property": ["r²SCAN single point with independent-particle optics (10 atoms, 216 k-points, 178 bands, k·p interpolation between the k-points): 2.1 min on 4 vCPUs (AMD EPYC)."]}}